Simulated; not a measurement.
{"formula": "VNiAu", "space_group": "I4mm", "property": "altermagnetism and spin splitting", "method": {"name": "r²SCAN", "program": "dft", "known_error": "Its classing of a given order agreed with a second analysis for all 137 antiferromagnets in our tests, so it is as sure as the calculated order and structure."}, "notes": ["The values leave out spin–orbit coupling.", "The remaining notes are on the crystal's structure and ground state.", "r²SCAN can give a metal moments that are too large, or that the real one lacks, and can choose the wrong order."], "values": {"is_altermagnet": false, "largest_spin_moment_within_a_sphere_μB": 1.34}, "structure": {"cell": {"a": 3.155, "c": 8.317}, "sites": [["V", "2a", 0, 0, 0], ["Ni", "2a", 0, 0, 0.3575], ["Au", "2a", 0, 0, 0.6812]], "relaxed_in": "r²SCAN", "starting_structure": "a calculated one from the Alexandria database"}, "ground_state": {"method": "r²SCAN", "program": "dft", "energy_above_hull_meV_per_atom": 85, "magnetic_order": "antiferromagnetic"}, "notes_on_the_results": {"notes": ["In the calculated order, spins are parallel out to 4.46 Å, and opposed in all of the V–V pairs at 4.72 Å and in none at 6.31 Å. The real crystal's pattern can be another.", "It isn't an altermagnet, since a translation takes one spin's atoms to the other's, which makes the two spins' bands the same at every k-point. None of the orders that were searched is one."]}}